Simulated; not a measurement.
{"formula": "Ba4PdBi2Sb2", "space_group": "C2/m", "property": "spin–orbit splittings at the band edges", "method": {"name": "r²SCAN with spin–orbit coupling", "program": "dft", "known_error": "In our tests on 11 semiconductors with no atom heavier than tellurium, r²SCAN's split-off energies were typically 5% under the measured ones (in Carrier and Wei, arXiv:cond-mat/0403409), while its gaps are usually too narrow, and its spin splittings have had only one test against measurement (Sakano et al., arXiv:1205.3005)."}, "notes": ["The bands, and so the gap, were made self-consistent with spin–orbit coupling, with no atom moved.", "The crystal has an inversion, which with time reversal keeps every level twofold, so no band's spins are split.", "Coordinates of k are in the reciprocal axes of the conventional cell.", "The remaining notes are on the crystal's structure and ground state.", "The ground state's two gaps alone don't show whether spin–orbit coupling has inverted the bands.", "Without spin–orbit coupling, the gap in r²SCAN+rVV10 of a compound of Pb, Bi or Po can be far wider than the real one, as it is in PbTe and Bi₂Te₃.", "With spin–orbit coupling a gap in r²SCAN+rVV10 is usually too narrow, unless the bands are inverted, so it needn't be nearer the real one than the gap without."], "caution": "Some of these results are doubtful; see the notes after them.", "structure": {"cell": {"a": 10.519, "b": 9.489, "c": 6.739, "beta": 91.26}, "sites": [["Ba", "8j", 0.1366, 0.2536, 0.7495], ["Pd", "2a", 0, 0, 0], ["Bi", "4i", 0.3918, 0, 0.8373], ["Sb", "4i", 0.1059, 0, 0.3576]], "relaxed_in": "r²SCAN+rVV10", "starting_structure": "a calculated one from the Alexandria database"}, "values": {"r²SCAN_gap_without_the_coupling_eV": 0.22, "r²SCAN_gap_with_the_coupling_eV": 0.09, "valence_top_at": "Γ", "conduction_bottom_at": "zone-boundary point k = (1, 0, 0)", "valence_spin_splitting_meV": 0, "valence_spin_splitting_coefficient_α_eV_Å": 0, "conduction_spin_splitting_meV": 0, "conduction_spin_splitting_coefficient_α_eV_Å": 0}, "ground_state": {"method": "r²SCAN+rVV10", "program": "dft", "energy_above_hull_meV_per_atom": 100, "magnetic_order": "none"}, "notes_on_the_results": {"notes": ["In so narrow a gap the coupling may have inverted the bands, which this calculation doesn't check.", "Without the coupling, neither edge is a threefold level that lies clear of the other bands, so no split-off energy is given."]}, "run_times": {"this_property": ["r²SCAN single point, 2 runs (9 atoms): 10 s (30 k-points) and 20 s (120 k-points) on 4 vCPUs (Intel Xeon).", "r²SCAN single point with band energies (9 atoms, 80 k-points, bands at 129 k-points): 22 s on 16 vCPUs (Intel Xeon).", "r²SCAN single point with band energies (9 atoms, 80 k-points, bands at 32 k-points): 41 s on 4 vCPUs (Intel Xeon).", "r²SCAN+SOC single point with band energies (9 atoms, 48 k-points, with a search for the band edges over many further k-points): 26 s on 16 vCPUs (Intel Xeon).", "Together these used 18 vCPU-minutes."]}}